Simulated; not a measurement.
{"formula": "TlAgPuCl5", "space_group": "C2/c", "property": "magnetic ordering temperature, exchange couplings and magnons", "method": {"name": "r²SCAN+U (U = 1 eV on Pu) fit to collinear orders' energies, with a classical Monte Carlo", "program": "The DFT code and UppASD 6.0.2", "known_error": "Our tests had too few crystals with such spins to give its error."}, "notes": ["These values belong to the calculated collinear order, which may well not be the real one, and another order would have others.", "The couplings are from the energies of collinear orders, with the relaxed crystal held. 14 runs were made, in cells of up to 32 atoms. The k-meshes have 12 to 27 points.", "The Curie–Weiss temperature is much rougher than an ordering temperature, and can have the wrong sign where couplings compete.", "With the same couplings, quantum spins S would have mean-field and Curie–Weiss temperatures (S + 1)/S times as large as these classical ones.", "With a U the couplings and magnons may still be too strong. Classical spins order too low, which can hide that in the temperature.", "The remaining notes are on the crystal's structure and ground state.", "With spin–orbit coupling a gap in r²SCAN+U is usually too narrow, so it needn't be nearer the real one than the gap without.", "r²SCAN+U can choose the wrong magnetic order, or give one to a crystal that really has none."], "caution": "The crystal's structure or ground state is in some doubt; see the notes after the results.", "values": {"curie_temperature_K": null}, "structure": {"cell": {"a": 8.638, "b": 12.125, "c": 9.927, "beta": 107.85}, "sites": [["Tl", "4e", 0, 0.3688, 0.25], ["Ag", "4e", 0, 0.6671, 0.25], ["Pu", "4a", 0, 0, 0], ["Cl", "4e", 0, 0.1007, 0.25], ["Cl", "8f", 0.1304, 0.1934, 0.6173], ["Cl", "8f", 0.1889, 0.4319, 0.9681]], "relaxed_in": "r²SCAN+U (U = 1 eV on Pu)", "starting_structure": "a calculated one from the Alexandria database"}, "ground_state": {"method": "r²SCAN+U", "program": "dft", "energy_above_hull_meV_per_atom": 53, "magnetic_order": "ferromagnetic", "kind_of_order_is_decided_in_this_method": false}, "notes_on_the_results": {"notes": ["Because of the f moments of Pu, none of the figures below is given as a value.", "They are fitted to E = −Σ J e·e over pairs of unit vectors, so a positive J favours parallel spins. There are 6 couplings, out to 8.6 Å, which take in those of longer bonds. Of the couplings, 2 are too small to tell from none, and taken as none. The fit misses the energies by 0.01 meV per spin, where those energies span 1.9 meV per spin. The spins are Pu 5.0 μB, by the orders' net moments. Spin–orbit coupling is left out, and the functional describes the f moments of Pu badly, so what follows may be far from the truth.", "The chief couplings in meV, each with the first atom's number of such neighbours: Pu–Pu +0.93 (2 at 4.96 Å), +0.02 (2 at 7.44 Å), +0.01 (2 at 8.54 Å), +0.01 (2 at 8.64 Å).", "All of one atom's couplings add up to: Pu +1.95 meV.", "In the model this order is stable against every small turn, so no spiral, canting or other order lies lower.", "In a classical Monte Carlo (UppASD) it orders at 2.1 K, against 7.5 K in mean field. The Curie–Weiss temperature is +7.5 K for these classical spins.", "Magnons, by UppASD's linear spin-wave theory without anisotropy: their band is 1.5 meV wide, and the stiffness D of ħω = Dq² is 1.3 meV Å², the geometric mean of three principal values that run from 0.33 to 9.2. That is an exchange stiffness A of 0.01 pJ/m.", "The remaining notes are on the crystal's structure and ground state.", "The ground state's moments on plutonium are the spins alone, without the orbital moments that spin–orbit coupling brings. The real moments on plutonium, and their order, may be quite different, or they may vanish.", "The magnetic order is undecided, since the lowest states are too close to rank with confidence."]}, "run_times": {"this_property": ["r²SCAN+U single point, 13 runs (spin-polarised): from 35 s to 3.3 min (both of those: 32 atoms, 12 k-points) on 16 vCPUs, summing to 18 min.", "r²SCAN+U single point (16 atoms, 3×3×3 k-mesh, spin-polarised): 91 s on 4 vCPUs (Intel Xeon).", "UppASD, classical Heisenberg Monte Carlo temperature scan with the model's ground state and spin waves (2 spins and 8 couplings per cell, supercells of some thousands of spins): 33 s on 16 vCPUs (AMD EPYC).", "Together these used 5.2 vCPU-hours."]}}